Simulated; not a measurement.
{"formula": "CaNbRh2", "space_group": "P4/mmm", "property": "plasma frequency and Fermi velocity", "method": {"name": "r²SCAN", "program": "The DFT code and BoltzTraP2 26.3.1", "known_error": "In our tests on 28 metals, its plasma frequencies missed the measured ones by 13% in the median and were mostly too high, most of all in the magnets Fe and FeSn, at 1.7 and 2.6 times the measured."}, "notes": ["BoltzTraP2 interpolated the bands from 252 irreducible k-points. The sums over the Fermi surface are at 300 K, without spin–orbit coupling. The plasma frequency is Drude's, unscreened. All electrons are taken to have one mean free path λ, which isn't calculated. Correlations that make electrons heavier are left out."], "values": {"plasma_frequency_eV": 3.91, "rms_fermi_velocity_1e5_m_per_s": 3.64, "resistivity_times_mean_free_path_1e-16_ohm_m2": 13.2, "lowest_plasma_frequency_eV": 3.29, "highest_plasma_frequency_eV": 4.19, "resistivity_times_mean_free_path_along_best_axis_1e-16_ohm_m2": 12.3, "resistivity_times_mean_free_path_along_worst_axis_1e-16_ohm_m2": 15.6}, "structure": {"cell": {"a": 3.173, "c": 7.303}, "sites": [["Ca", "1a", 0, 0, 0], ["Nb", "1b", 0, 0, 0.5], ["Rh", "2h", 0.5, 0.5, 0.3016]], "relaxed_in": "r²SCAN", "starting_structure": "a calculated one from the Alexandria database"}, "ground_state": {"method": "r²SCAN", "program": "dft", "energy_above_hull_meV_per_atom": 0, "magnetic_order": "none"}, "notes_on_the_results": {"notes": ["The plasma frequency is 4.19 eV in the ab plane and 3.29 along c, with a root mean square of 3.91. On their own k-mesh, these sums have 0.81 states per eV and atom at the Fermi level.", "The resistivity times λ is 12.3 × 10⁻¹⁶ Ω m² in the ab plane and 15.6 along c, with a harmonic mean of 13.2."]}, "run_times": {"this_property": ["r²SCAN single point with band energies, 3 runs (4 atoms, 576 k-points): from 11 s (bands at 105 k-points) to 21 s (bands at 252 k-points) on 4 vCPUs, summing to 44 s.", "BoltzTraP2, band interpolation and Boltzmann transport, 2 runs (4 atoms, 3 bands): 5 s (105 irreducible k-points) and 6 s (252 irreducible k-points) on 4 vCPUs (Intel Xeon).", "Together these used 3.7 vCPU-minutes."]}}